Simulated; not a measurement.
{"formula": "SrRh4B4", "space_group": "P4_2/n", "property": "plasma frequency and Fermi velocity", "method": {"name": "r²SCAN", "program": "The DFT code and BoltzTraP2 26.3.1", "known_error": "In our tests on 28 metals, its plasma frequencies missed the measured ones by 13% in the median and were mostly too high, most of all in the magnets Fe and FeSn, at 1.7 and 2.6 times the measured."}, "notes": ["BoltzTraP2 interpolated the bands from 324 irreducible k-points. The sums over the Fermi surface are at 300 K, without spin–orbit coupling. The plasma frequency is Drude's, unscreened. All electrons are taken to have one mean free path λ, which isn't calculated. Correlations that make electrons heavier are left out."], "values": {"plasma_frequency_eV": 3.06, "rms_fermi_velocity_1e5_m_per_s": 3.15, "resistivity_times_mean_free_path_1e-16_ohm_m2": 18.0, "lowest_plasma_frequency_eV": 1.89, "highest_plasma_frequency_eV": 4.59, "resistivity_times_mean_free_path_along_best_axis_1e-16_ohm_m2": 8.72, "resistivity_times_mean_free_path_along_worst_axis_1e-16_ohm_m2": 38.3}, "structure": {"origin_choice": 2, "cell": {"a": 7.564, "c": 4.002}, "sites": [["Sr", "2a", 0.25, 0.25, 0.25], ["Rh", "8g", 0.0998, 0.6372, 0.1432], ["B", "8g", 0.0405, 0.912, 0.1441]], "relaxed_in": "r²SCAN", "starting_structure": "a calculated one from the Alexandria database"}, "ground_state": {"method": "r²SCAN", "program": "dft", "energy_above_hull_meV_per_atom": 8, "magnetic_order": "none"}, "notes_on_the_results": {"notes": ["The plasma frequency is 1.89 eV in the ab plane and 4.59 along c, with a root mean square of 3.06. On their own k-mesh, these sums have 0.46 states per eV and atom at the Fermi level.", "The resistivity times λ is 38.3 × 10⁻¹⁶ Ω m² in the ab plane and 8.72 along c, with a harmonic mean of 18.0."]}, "run_times": {"this_property": ["r²SCAN single point with band energies, 5 runs (18 atoms, 192 k-points): from 10 s (bands at 50 k-points) to 26 s (bands at 320 k-points) on 16 vCPUs, summing to 80 s.", "BoltzTraP2, band interpolation and Boltzmann transport, 3 runs (18 atoms): from 2 s (5 bands, 50 irreducible k-points) to 3 s (5 bands, 324 irreducible k-points) on 4 vCPUs (Intel Xeon), summing to 8 s.", "Together these used 22 vCPU-minutes."]}}